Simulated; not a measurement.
{"material": "BiBrTe on MgAl₂Se₄", "family": "stacked monolayers of unlike semiconductors", "design": {"first": "MgAl2Se4", "second": "BiBrTe"}, "what": "The band offsets of one monolayer on another. The barrier for an electron is the second sheet's conduction edge less the first's, and for a hole the first's valence edge less the second's. Where a sheet's two faces are of different elements, the one named last faces the other sheet. A polar sheet's free structure may be given either way up. No sheet's stability was tested. Structures are Cartesian, in Å.", "method": "The programs are VASP 6.6.1 (our patched build r9) and our DFT code, both without spin polarisation. Each free sheet is relaxed in r²SCAN+rVV10 in VASP, within its structure type, after a rough relaxation in PBEsol. Its band edges against the vacuum are from HSE06 in VASP, plus a shift by spin–orbit coupling. Its r²SCAN edges, which are given for comparison, are also VASP's, without the coupling. For MgAl₂Se₄, the spin–orbit shift is from r²SCAN in VASP. For BiBrTe, the spin–orbit shift is the difference between HSE06's bands with and without the coupling, in our DFT code. That sheet's bands are then interpolated onto a finer k-mesh, with the help of r²SCAN's bands with the coupling, also from our DFT code. The rise in the vacuum level across BiBrTe is from HSE06 in VASP, plus what the coupling adds to it in our DFT code's HSE06. A slightly strained common cell gives the spacing, the binding and the dipole that joining makes, which is added to the offsets. The stack is relaxed in r²SCAN+rVV10 in VASP, with no dipole correction. Its binding and dipole are from single points in r²SCAN+rVV10 in our DFT code, with a dipole correction and without spin–orbit coupling. The common cell stands for a twisted or incommensurate stack, on which the spacing and binding depend. The sheets' mixing of states and screening of each other are left out, as are excitons, and an alloy is one ordered cell. The check against measurements used only VASP, with spin–orbit shifts from r²SCAN, so the steps in our DFT code are untested against measurement.", "check_against_measurements": {"summary": "No barrier for electrons was scored against a measurement in this family. Five between dichalcogenides of Mo, W or Pt were missed by 0.07 eV on average (Baranowski 2017, Li 2021, Catanzaro 2023, Zhao 2024, Zhang 2025). The one that was found for another sheet, from MoS₂ into BN, is converted from two measurements for holes that disagree (Xing 2020, Huberich 2026), and the calculation is 1.3 eV under their mean. The barrier for holes failed its check, mostly through doubtful measurements that it missed by up to 2.8 eV, as from WSe₂ into SnS₂ (Zribi 2019). It was 0.4 to 0.5 eV too small into BN from three dichalcogenides (Ulstrup 2019, Sushko 2020, Magorrian 2022), and 0.4 too large from MoSe₂ into PbI₂ (Xiao 2020). From WS₂ into GaS it is 0.97 eV, against 0.58 for stoichiometric GaS and 0.92 for a sulphur-poor film (Lu 2021). The least change below is a guess from those misses. No binding energy was checked.", "properties": {"barrier for electrons": {"bar": "unchecked", "least_change_taken_as_resolved": "0.6 eV"}}, "failed": {"barrier for holes": "an error in a change of 1.12 eV, against a bar of 0.35 and 1.07 for predicting no change, mostly through three doubtful measurements among nine"}}, "caution": "Some of these results are doubtful; see the notes after them.", "first": {"name": "MgAl2Se4", "formula": "MgAl2Se4", "structure_type": "octahedra between two planes of tetrahedra", "edges_against_the_facing_vacuum_eV": {"r2SCAN": {"valence": -5.153, "conduction": -3.225}, "HSE06": {"valence": -5.462, "conduction": -3.23}, "HSE06_with_spin_orbit_shift": {"valence": -5.329, "conduction": -3.228}}, "edges_in_this_cell's_zone": ["Γ", "Γ"], "gap_eV": 2.101, "least_direct_gap_eV": 2.101, "vacuum_rise_from_far_to_facing_side_eV": 0.0, "before_relaxing": {"symbols": ["Mg", "Se", "Se", "Al", "Al", "Se", "Se"], "cell": [[3.92225, 0.0, 0.0], [-1.961125, 3.396768, 0.0], [0.0, 0.0, 23.64387]], "positions": [[0.0, 0.0, 11.821935], [1.961125, 1.132256, 13.259772], [-0.0, 2.264512, 10.384098], [1.961125, 1.132256, 15.570261], [-0.0, 2.264512, 8.073609], [0.0, 0.0, 16.64387], [0.0, 0.0, 7.0]]}, "relaxed": {"symbols": ["Mg", "Se", "Se", "Al", "Al", "Se", "Se"], "cell": [[3.870182, 0.0, 0.0], [-1.935091, 3.351676, 0.0], [0.0, 0.0, 23.573022]], "positions": [[0.0, 0.0, 11.786511], [1.935091, 1.117225, 13.23052], [0.0, 2.234451, 10.342501], [1.935091, 1.117225, 15.516418], [0.0, 2.234451, 8.056604], [0.0, 0.0, 16.573022], [0.0, 0.0, 7.0]]}}, "second": {"name": "BiBrTe", "formula": "BiTeBr", "structure_type": "octahedra, like CdI₂", "edges_against_the_facing_vacuum_eV": {"r2SCAN": {"valence": -5.971, "conduction": -3.974}, "HSE06": {"valence": -6.179, "conduction": -3.907}, "HSE06_with_spin_orbit_shift": {"valence": -5.849, "conduction": -4.624}}, "edges_in_this_cell's_zone": ["0.24 Å⁻¹ from Γ", "Γ"], "gap_eV": 1.226, "least_direct_gap_eV": 1.325, "vacuum_rise_from_far_to_facing_side_eV": -1.069, "before_relaxing": {"symbols": ["Br", "Bi", "Te"], "cell": [[4.0326, 0.0, 0.0], [-2.0163, 3.492334, 0.0], [0.0, 0.0, 17.483081]], "positions": [[0.0, 2.328223, 7.0], [0.0, 0.0, 8.591157], [2.0163, 1.164111, 10.483081]]}, "relaxed": {"symbols": ["Br", "Bi", "Te"], "cell": [[4.280194, 0.0, 0.0], [-2.140097, 3.706757, 0.0], [0.0, 0.0, 17.579722]], "positions": [[-0.0, 2.471171, 7.0], [-0.0, 0.0, 8.828595], [2.140097, 1.235586, 10.579722]]}}, "alignment": "type II, with electrons in BiBrTe and holes in MgAl₂Se₄, 0.77 eV apart", "barriers_from_first_into_second_eV": {"electron": -1.327, "hole": 0.451}, "stack": {"principal_strains": [[-0.0209, -0.0209], [0.0223, 0.0223]], "spacing_A": 3.695, "rigid_binding_meV_per_A2": 10.99, "rise_of_second_sheet_by_the_dipole_eV": 0.069, "before_relaxing": {"symbols": ["Mg", "Se", "Se", "Al", "Al", "Se", "Se", "Mg", "Se", "Se", "Al", "Al", "Se", "Se", "Mg", "Se", "Se", "Al", "Al", "Se", "Se", "Mg", "Se", "Se", "Al", "Al", "Se", "Se", "Br", "Bi", "Te", "Br", "Bi", "Te", "Br", "Bi", "Te"], "cell": [[7.578701, 0.0, 0.0], [-3.789351, 6.563348, 0.0], [0.0, 0.0, 30.581744]], "positions": [[0.0, 0.0, 11.786511], [1.894675, 1.093891, 13.23052], [-0.0, 2.187783, 10.342501], [1.894675, 1.093891, 15.516418], [-0.0, 2.187783, 8.056604], [0.0, 0.0, 16.573022], [0.0, 0.0, 7.0], [-1.894675, 3.281674, 11.786511], [-0.0, 4.375565, 13.23052], [-1.894675, 5.469457, 10.342501], [-0.0, 4.375565, 15.516418], [-1.894675, 5.469457, 8.056604], [-1.894675, 3.281674, 16.573022], [-1.894675, 3.281674, 7.0], [3.789351, 0.0, 11.786511], [5.684026, 1.093891, 13.23052], [3.78935, 2.187783, 10.342501], [5.684026, 1.093891, 15.516418], [3.78935, 2.187783, 8.056604], [3.789351, 0.0, 16.573022], [3.789351, 0.0, 7.0], [1.894675, 3.281674, 11.786511], [3.78935, 4.375565, 13.23052], [1.894675, 5.469457, 10.342501], [3.78935, 4.375565, 15.516418], [1.894675, 5.469457, 8.056604], [1.894675, 3.281674, 16.573022], [1.894675, 3.281674, 7.0], [1.573117, 2.357783, 23.581744], [0.31, 4.545565, 21.753149], [-0.953117, 2.357782, 20.002022], [5.362467, 0.17, 23.581744], [4.09935, 2.357783, 21.753149], [2.836234, 0.17, 20.002022], [-2.216234, 4.545566, 23.581744], [0.31, 0.17, 21.753149], [2.836234, 4.545565, 20.002022]]}, "relaxed": {"symbols": ["Mg", "Se", "Se", "Al", "Al", "Se", "Se", "Mg", "Se", "Se", "Al", "Al", "Se", "Se", "Mg", "Se", "Se", "Al", "Al", "Se", "Se", "Mg", "Se", "Se", "Al", "Al", "Se", "Se", "Br", "Bi", "Te", "Br", "Bi", "Te", "Br", "Bi", "Te"], "cell": [[7.578701, 0.0, 0.0], [-3.789351, 6.563348, 0.0], [0.0, 0.0, 30.82286]], "positions": [[-0.000148, -0.000106, 11.801685], [1.894189, 1.093223, 13.272785], [0.000588, 2.18706, 10.357829], [1.892833, 1.09187, 15.550307], [-5.8e-05, 2.18786, 8.083898], [0.001304, 0.001719, 16.657948], [-0.000147, 5.1e-05, 7.000013], [-1.894751, 3.281544, 11.801925], [-0.000244, 4.374803, 13.270772], [-1.894079, 5.468664, 10.358487], [0.000295, 4.372524, 15.547522], [-1.894883, 5.469529, 8.083998], [-1.901157, 3.288534, 16.640333], [-1.89485, 3.281757, 7.000069], [3.789238, -0.000247, 11.802183], [5.685561, 1.09508, 13.27164], [3.78995, 2.186951, 10.358722], [5.690189, 1.096325, 15.548803], [3.789198, 2.187916, 8.084014], [3.798123, -0.001355, 16.630039], [3.789132, 0.000156, 7.000099], [1.894405, 3.281479, 11.801874], [3.787307, 4.376573, 13.273632], [1.895053, 5.468834, 10.358192], [3.784245, 4.378843, 15.551593], [1.894516, 5.469598, 8.083959], [1.889822, 3.275108, 16.647273], [1.894628, 3.281807, 7.0], [1.577041, 2.366151, 23.82286], [0.311094, 4.544159, 22.047448], [-0.944407, 2.347803, 20.33702], [5.356329, 0.169304, 23.822827], [4.099506, 2.359405, 22.047029], [2.821398, 0.171876, 20.345166], [-2.211849, 4.537948, 23.822722], [0.309409, 0.170192, 22.048755], [2.842126, 4.553932, 20.333538]]}}, "notes_on_the_results": {"warnings": ["One barrier is too near zero for this method to settle the type of alignment.", "MgAl₂Se₄ isn't polar when free, but distorts in the stack. By our DFT code's single point on that sheet alone, the vacuum level then rises by 0.09 eV across it (7% of the smaller gap), from the first sheet's side to the second's. The dipole and the barriers leave that step out. It may be an artefact of relaxing a polar stack with no dipole correction."]}, "run_times": ["HSE06 bands of a free sheet in our DFT code, on 12×12 k-points (3 atoms): 24 s on 16 vCPUs (Intel Xeon).", "HSE06 bands of a free sheet with spin–orbit coupling in our DFT code, on 12×12 k-points (3 atoms): 322 s on 16 vCPUs (AMD EPYC).", "r²SCAN bands of a free sheet with spin–orbit coupling in our DFT code, on 24×24 k-points (3 atoms): 55 s on 16 vCPUs (Intel Xeon).", "single point in r²SCAN+rVV10, in our DFT code, 3 runs (9 to 37 atoms): 10 to 46 s each on 8 vCPUs (AMD EPYC)."]}